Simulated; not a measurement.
{"formula": "Tm3Pt", "space_group": "Pnma", "property": "plasma frequency and Fermi velocity", "method": {"name": "r²SCAN", "program": "Our DFT code and BoltzTraP2 26.3.1", "known_error": "In our tests on 28 metals, its plasma frequencies missed the measured ones by 13% in the median and were mostly too high, most of all in the magnets Fe and FeSn, at 1.7 and 2.6 times the measured."}, "notes": ["BoltzTraP2 interpolated the bands from 616 irreducible k-points. The sums over the Fermi surface are at 300 K, without spin–orbit coupling. The plasma frequency is Drude's, unscreened. All electrons are taken to have one mean free path λ, which isn't calculated. Correlations that make electrons heavier are left out.", "These are the figures of the magnetic order that is given, and can change much with that order.", "The remaining notes are on the crystal's structure and ground state.", "Tm is calculated as trivalent, with its 4f electrons held in the core, so their moment and levels are left out. Its PAW file is pslibrary's, regenerated with an added f projector that was set by agreement with VASP.", "The ground state's values with spin–orbit coupling are our DFT code's without it, plus the changes that VASP finds in r²SCAN, since our DFT code can't add it with our PAW files that hold 4f electrons in the core."], "caution": "The crystal's structure or ground state is in some doubt; see the notes after the results.", "structure": {"cell": {"a": 6.935, "b": 9.424, "c": 6.354}, "sites": [["Tm", "4c", 0.0266, 0.25, 0.1304], ["Tm", "8d", 0.1767, 0.0616, 0.6814], ["Pt", "4c", 0.3867, 0.25, 0.9515]], "relaxed_in": "r²SCAN", "starting_structure": "a calculated one from the Materials Project"}, "values": {"plasma_frequency_eV": 1.96, "rms_fermi_velocity_1e5_m_per_s": 2.03, "resistivity_times_mean_free_path_1e-16_ohm_m2": 29.0, "lowest_plasma_frequency_eV": 1.88, "highest_plasma_frequency_eV": 2.02, "resistivity_times_mean_free_path_along_best_axis_1e-16_ohm_m2": 26.3, "resistivity_times_mean_free_path_along_worst_axis_1e-16_ohm_m2": 32.2, "spin_polarisation_of_current_percent": 1}, "ground_state": {"method": "r²SCAN", "program": "our DFT code", "energy_above_hull_meV_per_atom": 8, "magnetic_order_without_4f_moments": "ferromagnetic", "kind_of_order_is_decided_in_this_method": false}, "notes_on_the_results": {"notes": ["The plasma frequency is 2.02 eV along c, 1.98 along a and 1.88 along b, with a root mean square of 1.96.", "The resistivity times λ is 26.3 × 10⁻¹⁶ Ω m² along a, 29.2 along c and 32.2 along b, with a harmonic mean of 29.0.", "The mean plasma frequency is 1.39 eV for the majority spin and 1.38 eV for the minority spin, which add in squares. In these sums the two spins have 0.55 and 0.37 states per eV and atom, with root-mean-square velocities of 1.87 and 2.26 × 10⁵ m/s. With one relaxation time, the current's spin polarisation is 1%, in favour of the majority spin.", "The remaining notes are on the crystal's structure and ground state.", "The magnetic order is undecided, since the lowest states are too close to rank with confidence. DFT often gives a metal weak moments, outside its 4f shells, that the real one lacks, so this one's may not be real."]}, "run_times": {"this_property": ["Our DFT code, r²SCAN single point with band energies, 8 runs (16 atoms, 240 k-points, spin-polarised): from 76 s (bands at 45 k-points) to 2.8 min (bands at 320 k-points) on 16 vCPUs (AMD EPYC), summing to 16 min.", "BoltzTraP2, band interpolation and Boltzmann transport, 4 runs (16 atoms, 22 bands): from 5 s (45 irreducible k-points) to 8 s (616 irreducible k-points) on 4 vCPUs (AMD EPYC), summing to 23 s.", "Together these used 4.2 vCPU-hours."]}}